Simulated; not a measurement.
{"formula": "LiYbPb", "space_group": "P-6m2", "property": "magnetic moments under pressure", "method": {"name": "r²SCAN, from cells of slightly less and more volume with the shape and atoms relaxed, at 0 K", "program": "dft", "known_error": "In our tests of r²SCAN on three strongly magnetic metals, the net moment's fall with pressure was within 12% of the measured one in two of them, but three times too small in YFe₂, and in 29 crystals whose d ln m/d ln V was 1 or more, another meta-GGA found no magnetic order in half, and typically differed by a factor of two in the rest."}, "notes": ["The values leave out spin–orbit coupling.", "The remaining notes are on the crystal's structure and ground state.", "r²SCAN binds trivalent Yb too weakly, by about 0.6 eV for each Yb atom beyond its usual error, and divalent YbCl₂ by 0.4, in our tests against measurement. It also puts Yb's filled 4f levels too high, which narrows the gap of a compound of divalent Yb or closes it."], "caution": "Some of these results are doubtful; see the notes after them.", "values": {"log_moment_slope_with_log_volume": null, "hydrostatic_bulk_modulus_GPa": 38.4}, "structure": {"cell": {"a": 4.872, "c": 10.8}, "sites": [["Li", "1a", 0, 0, 0], ["Li", "2h", "1/3", "2/3", 0.3052], ["Yb", "1f", "2/3", "1/3", 0.5], ["Yb", "2i", "2/3", "1/3", 0.1666], ["Pb", "1c", "1/3", "2/3", 0], ["Pb", "2g", 0, 0, 0.344]], "relaxed_in": "r²SCAN", "starting_structure": "a measured one from the Crystallography Open Database"}, "ground_state": {"method": "r²SCAN", "program": "dft", "energy_above_hull_meV_per_atom": 0, "magnetic_order": "antiferromagnetic"}, "notes_on_the_results": {"notes": ["With 2% less and more volume (steps of 0.02 in ln V), and the shape and atoms relaxed, in the same magnetic order, the pressure changes by +0.80 and −0.73 GPa, which is a bulk modulus of 38.4 GPa. Each 1% of volume changes a by 0.30% and c by 0.40%.", "The integral of the spin density's size, which is 0.08 μB per atom, changes by +1.21% when squeezed and by −7.74% when stretched, but some spins turn over, so no slope is given.", "The remaining notes are on the crystal's structure and ground state.", "Learned potentials relaxed some other structures of this formula and put them higher, and DFT didn't calculate them, so one may still be lower.", "DFT often gives a metal weak moments that the real one lacks, so this one's may not be real.", "Spin–orbit coupling takes the ground state's density of states at the Fermi level from 1.24 to 4.25 per eV per atom. So large a change may come from a sharp peak, and is then unreliable.", "Spin–orbit coupling takes the ground state's largest spin moment from 0.21 to 0.14 μB."]}, "run_times": {"this_property": ["r²SCAN relaxation in a fixed cell, with its SCF unconverged, 4 runs (18 atoms, 200 k-points, spin-polarised): 3.6 to 3.9 min each on 16 vCPUs (AMD EPYC), summing to 15 min.", "r²SCAN relaxation in a fixed cell, 4 runs (18 atoms, 200 k-points, spin-polarised): from 10 min (3 steps) to 19 min (4 steps) on 32 vCPUs (AMD EPYC), summing to 56 min.", "r²SCAN relaxation in a fixed cell, 4 runs (18 atoms, 200 k-points, spin-polarised): from 6.2 min (3 steps) to 8.5 min (4 steps) on 16 vCPUs (AMD EPYC), summing to 28 min.", "Together these used 42 vCPU-hours."]}}